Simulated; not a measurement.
{"formula": "Ti2Ni9Ge", "space_group": "P4/mmm", "property": "Bader charges", "method": {"name": "r²SCAN, with Bader's analysis of the density", "program": "our DFT code", "known_error": "In our tests on over 100 crystals, our DFT code's and VASP's mean charges of an element differed by 0.01 e in the median, and by about 0.3 e at most, in perchlorates, where our DFT code's match a calculation with all the electrons."}, "notes": ["Sites are numbered by element in the order of the structure's list, and are given only where an element's atoms differ by 0.05 e or more.", "A Bader charge is not an oxidation state: in a salt it's usually smaller, and in an alloy it also counts how the atoms share the space.", "Our own script averages the atoms' charges, and gives any maximum of the density on a bond between two like atoms of a non-metal or metalloid to those atoms.", "Electrons between the atoms, as in an electride, count as an atom's unless the density has a maximum there."], "structure": {"cell": {"a": 3.563, "c": 10.64}, "sites": [["Ti", "2g", 0, 0, 0.3322], ["Ni", "1c", 0.5, 0.5, 0], ["Ni", "2e", 0, 0.5, 0.5], ["Ni", "2h", 0.5, 0.5, 0.3312], ["Ni", "4i", 0, 0.5, 0.1645], ["Ge", "1a", 0, 0, 0]], "relaxed_in": "r²SCAN", "starting_structure": "a calculated one from the Alexandria database"}, "values": {"mean_charges_e": {"Ti": 1.46, "Ni": -0.34, "Ge": 0.19}, "charges_of_unlike_sites_e": {"Ni1": -0.09, "Ni2": -0.49, "Ni3": -0.47, "Ni4": -0.28}, "mean_basin_volumes_Å3": {"Ti": 8.8, "Ni": 11.7, "Ge": 12.5}}, "ground_state": {"method": "r²SCAN", "program": "our DFT code", "energy_above_hull_meV_per_atom": 2, "magnetic_order": "none"}, "run_times": {"this_property": ["Our DFT code, r²SCAN single point with Bader charges (12 atoms, 726 k-points): 50 s on 4 vCPUs (AMD EPYC)."]}}